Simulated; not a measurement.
{"formula": "Ga3Al2P3S3", "space_group": "Pmm2", "property": "point defect", "of": {"defect": "P vacancy", "site": ["P", "1c", 0.5, 0, 0.7445]}, "method": {"name": "DD-RSH-CAM supercell at one k-point, with the atoms held where r²SCAN left them after a search in PBEsol, and corrected for its size", "program": "VASP 6.6.1, with our DFT code for the band gap and the permittivities, and pydefect 0.10.1 for the correction", "known_error": "Seven anion vacancies' levels were 0.2 eV from measured ones on average."}, "notes": ["Only the nearest neighbours are listed, so longer bonds may be left out.", "The remaining notes are on the crystal's structure and ground state.", "The gap in r²SCAN is typically 20 to 30% too narrow, by our tests."], "values": {"host_band_gap_eV": 2.96, "stable_charges": [3, 1, -1, -3], "further_charges_may_be_stable": true, "transition_levels": [{"charges": "+3/+1", "above_valence_band_eV": 0.45, "below_conduction_band_eV": 2.51}, {"charges": "+1/-1", "above_valence_band_eV": 1.49, "below_conduction_band_eV": 1.47}, {"charges": "-1/-3", "above_valence_band_eV": 2.65, "below_conduction_band_eV": 0.31}]}, "structure": {"cell": {"a": 3.784, "b": 11.364, "c": 5.423}, "sites": [["Ga", "1a", 0, 0, 0], ["Ga", "2h", 0.5, 0.1678, 0.492], ["Al", "2g", 0, 0.344, 0.9824], ["P", "1c", 0.5, 0, 0.7445], ["P", "2g", 0, 0.1737, 0.2393], ["S", "1b", 0, 0.5, 0.2175], ["S", "2h", 0.5, 0.3362, 0.7348]], "relaxed_in": "r²SCAN", "starting_structure": "a calculated one, made by putting other elements into a structure from the Materials Project or the Crystallography Open Database and relaxing it with the learned potential PET-OMat"}, "ground_state": {"method": "r²SCAN", "program": "our DFT code", "energy_above_hull_meV_per_atom": 37, "magnetic_order": "none"}, "notes_on_the_results": {"notes": ["Charges from +3 to −3 were calculated, in a supercell of 66 atoms whose images lie 10.8 Å apart. There, at one mean-value k-point, away from Γ, VASP relaxed 21 defect structures with PBEsol, and then, with r²SCAN, the best at each charge that the defect held. A relaxation stops, often at its first step in the second functional, once it is predicted to gain under 4 meV more in the first or 8 meV in the second, and that gain is counted. One that runs out of steps may have up to 50 meV left. The size correction (after Kumagai and Oba) uses a static permittivity of 8.6 to 10.1 by axis. Of two sites it is on the one that is lowest at a charge of +3, by 0.17 eV in PBEsol. Its other charges were started only there, and on another site its levels may differ.", "VASP then ran DD-RSH-CAM on seven of the defect's structures and on the perfect cell, with the atoms held. Those are the states that were stable in r²SCAN or might become so, and the hybrid hasn't tested any other charge. The valence-band top is the perfect cell's highest level, moved by r²SCAN's step from its k-point to the true top, and the gap of 3.0 eV is DD-RSH-CAM's by our DFT code. DD-RSH-CAM's share of exact exchange falls from 100% at short range to 15% at long range, which is the inverse of the crystal's electronic permittivity, and is half way between at 0.4 Å.", "As the Fermi level rises through the gap, the defect's charge goes from +3 to +1, then −1, then −3. (+3/+1) lies 0.45 eV above the valence-band top and 2.51 eV below the conduction-band bottom. It takes more than one electron at once (negative U), and there the charge +2 lies 0.13 eV higher. (+1/−1) lies 1.49 eV above the valence-band top and 1.47 eV below the conduction-band bottom. It takes more than one electron at once, but there the charge 0 lies 0.05 eV higher, so near that a negative U isn't shown. (−1/−3) lies 2.65 eV above the valence-band top and 0.31 eV below the conduction-band bottom. It takes more than one electron at once (negative U), and there the charge −2 lies 0.11 eV higher.", "Counting from the valence-band top, the study from r²SCAN's energies, in HSE06's gap of 2.7 eV, has (+3/+1) at 0.16 eV; (+1/0) at 1.12 eV; (0/−1) at 1.14 eV; (−1/−3) at 2.28 eV. That puts (+3/+1) 2.51 eV, (+1/0) 1.55 eV, (0/−1) 1.53 eV and (−1/−3) 0.39 eV below HSE06's conduction-band bottom.", "At a charge of +3, its 4 nearest Ga (at first 2.35 Å away) move about 0.55 Å outwards. At a charge of +1, its 4 nearest Ga (at first 2.35 Å away) move by up to 0.4 Å outwards and 0.3 Å inwards. At a charge of −1, its 4 nearest Ga (at first 2.35 Å away) move about 0.35 Å inwards. At a charge of −3, one Ga atom nearby moves 1.6 Å towards the site, and then has 3 Ga at 2.48 Å and 2 P at 2.97 to 3.00 Å."]}, "run_times": {"this_property": ["Our DFT code, r²SCAN DFPT permittivity and Born charges with their ground state (11 atoms, 64 k-points, further k-points of its own for the field's response): 27 s on 16 vCPUs (Intel Xeon).", "Our DFT code, RPA@r²SCAN dielectric matrix at one q-point with its ground state (11 atoms, 4 k-points, 973 empty bands, 150 eV screening cutoff): 53 s on 16 vCPUs (Intel Xeon).", "Our DFT code, DD-RSH-CAM single point (11 atoms, 36 k-points): 55 s on 16 vCPUs (Intel Xeon).", "Our DFT code, DD-RSH-CAM's screened stand-in single point with band energies (11 atoms, 36 k-points, bands at 4 k-points): 79 s on 16 vCPUs (Intel Xeon).", "Our DFT code, r²SCAN single point (11 atoms, 40 k-points): 10 s on 4 vCPUs (Intel Xeon).", "Our DFT code, HSE06 single point with band energies (11 atoms, 36 k-points, bands at 4 k-points): 73 s on 16 vCPUs (Intel Xeon).", "Our DFT code, r²SCAN single point with band energies (11 atoms, 96 k-points, bands at 4 k-points): 18 s on 4 vCPUs (Intel Xeon).", "Our DFT code, r²SCAN DFPT Γ-point phonons, permittivity and Born charges with their ground state (11 atoms, 64 k-points, further k-points of its own for the field's response): 59 s on 16 vCPUs (Intel Xeon).", "pydefect, finite-size charge corrections, 30 runs: 1 to 3 s each on 4 vCPUs, summing to 59 s.", "Its runs, timed or not, include those on the perfect crystal, and the semilocal search for the defect's structures."]}}